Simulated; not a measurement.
{"formula": "CsAgO", "space_group": "I4/mmm", "property": "surface energy and band edges", "of": {"face": "(1 0 1)", "termination": "half a plane of Cs, with O at 1.12 Å beneath it as cut"}, "method": {"name": "r²SCAN+rVV10 on a slab, with HSE06 for the band edges that are marked so", "program": "dft", "known_error": "In our tests on ten faces, ionisation energies were on average 0.4 eV off in HSE06 and 0.8 in r²SCAN, and up to 1.1 and 1.7 too low (MgO), and seven faces' affinities 0.3 and 0.4 eV off on average, and up to 0.9 and 1.2; the surface energy is untested."}, "notes": ["The cut leaves half of one plane on each side, and a face that ends in a whole plane can have very different values.", "The cut breaks 10.0 Cs–O (2.95 to 3.07 Å) bonds per nm², for the two new faces together.", "The slab is bare and stoichiometric. A learned potential (PET-OMat) chose its cut and starting positions, from which r²SCAN+rVV10 relaxed it, with its middle held. A reconstruction may have been missed.", "The remaining notes are on the crystal's structure and ground state.", "A measured crystal that otherwise matches it is reported with a distortion to a lower symmetry, which the calculated one lacks.", "r²SCAN+rVV10 puts Cu's and Ag's filled d levels too high, so such a compound's gap is typically 0.8 to 1.5 eV too narrow, and can close."], "caution": "The crystal's structure or ground state is in some doubt; see the notes after the results.", "values": {"surface_energy_J_per_m2": 0.4, "ionisation_energy_eV": 2.76, "electron_affinity_eV": 0.97, "ionisation_energy_hse06_eV": 3.4, "electron_affinity_hse06_eV": 0.66, "gap_at_face_eV": 1.8, "tensile_surface_stress_averaged_over_directions_N_per_m": 0.2, "outer_atoms_move_out_from_slab_middle_A": {"Cs": -0.1}}, "structure": {"cell": {"a": 10.131, "c": 6.129}, "sites": [["Cs", "8i", 0.3036, 0, 0], ["Ag", "8h", 0.3572, 0.3572, 0], ["O", "8j", 0.2144, 0.5, 0]], "relaxed_in": "r²SCAN+rVV10", "starting_structure": "a measured one from the Crystallography Open Database", "slab": {"atoms": 36, "thickness_A": 15.7, "surface_cell": {"a": 7.79, "b": 7.79, "gamma": 81.1}}}, "ground_state": {"method": "r²SCAN+rVV10", "program": "dft", "energy_above_hull_meV_per_atom": 0, "magnetic_order": "none"}, "notes_on_the_results": {"notes": ["The remaining notes are on the crystal's structure and ground state.", "The crystal's relaxation began in space group I4/m with 12 atoms in the primitive cell, and ended within 0.03 Å of the higher symmetry of space group I4/mmm.", "Learned potentials relaxed some other structures of this formula and put them higher, and DFT didn't calculate them, so one may still be lower."]}, "run_times": {"this_property": ["The learned potential PET-OMat, first guess at the structure, which DFT may not use (12 atoms): 10 s on 4 vCPUs (AMD EPYC).", "The learned potential PET-OMat, screening and relaxations of candidate slabs, 3 runs (at most 128 atoms): from 40 s (1 face) to 8.7 min (13 faces) on 16 vCPUs, summing to 10 min.", "r²SCAN+rVV10 relaxation in a fixed cell, 6 runs (cell with vacuum): from 11 s (36 atoms, 9 k-points, 2 steps) to 32 s (36 atoms, 9 k-points, 5 steps) on 16 vCPUs (AMD EPYC), summing to 1.9 min.", "r²SCAN+rVV10 single point, 6 runs: from 7 s (12 atoms, 4×4×4 k-mesh) to 32 s (24 atoms, 16 k-points, cell with vacuum) on 4 vCPUs (AMD EPYC), summing to 93 s.", "r²SCAN+rVV10 single point, 6 runs (cell with vacuum): from 15 s (36 atoms, 16 k-points) to 77 s (72 atoms, 4 k-points) on 16 vCPUs, summing to 2.6 min.", "r²SCAN+rVV10 single point with band energies, 3 runs (cell with vacuum): from 23 s (36 atoms, 16 k-points, bands at 13 k-points) to 49 s (72 atoms, 4 k-points, bands at 8 k-points) on 16 vCPUs (AMD EPYC), summing to 97 s.", "r²SCAN+rVV10 single point with band energies, 2 runs (12 atoms, bands at 1 k-point): 8 s (24 k-points) and 10 s (45 k-points) on 4 vCPUs (AMD EPYC).", "HSE06 single point, 4 runs: from 18 s (24 atoms, 4 k-points, cell with vacuum) to 92 s (48 atoms, 4 k-points, cell with vacuum) on 16 vCPUs, summing to 3.1 min.", "Together these used 5.3 vCPU-hours.", "These runs were for 3 cuts of its faces together."]}}